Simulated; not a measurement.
{"formula": "ScHf2Zn6", "space_group": "P6/mmm", "property": "orbital make-up of the electronic states", "method": {"name": "r²SCAN, with Löwdin's projections of the states", "program": "our DFT code", "known_error": "In our tests on 61 crystals, our DFT code and VASP agreed within 0.05 eV on a centre and 1 point on a share nine times in ten, but another choice of orbitals often changes a share by 10 to 60% of itself, and typically moves a centre by 0.1 eV, or by 0.3 for an early metal's d and 0.7 for a metal's p."}, "notes": ["Our DFT code projects the states on free atoms' orbitals, made orthogonal by Löwdin's method, and our own script averages over energy, so counts and shares are approximate.", "A shell's centre is the mean energy of the middle 80% of its filled states, over all its element's atoms, and its marks are the means around their 10% and 90% points. Its count includes its share of the bonds, so a formally empty shell has one too.", "In our tests against measurement (in arXiv:1505.05245 and arXiv:2007.11150), r²SCAN put the d states of Zn and Cd 1.6 to 3.2 eV too high.", "Energies are from the Fermi level, and states are counted down to −17 eV. A shell may have gaps between its marks, so its centre is a mean and needn't be a level. Weight in a distant band can pull a mark far out, and the centre too.", "Densities of states are of both spins, and are converged to about 5%, except beside narrow peaks and in dips. Those at the Fermi level are averaged over about 0.1 eV, so beside a steep edge they take in its tail.", "The rest of the states lies in shells that aren't named, such as most elements' outer s, or in no orbital, as between the atoms. Most metals' empty p shells aren't projected on, so their neighbours' counts and shares take in part of that weight.", "The d shell of Sc is wide enough to take in part of the neighbours' states, so its weight in the filled states and at the Fermi level can be too high.", "These states are calculated without spin–orbit coupling, which would split Hf 5d."], "values": {"filled_shells": {"Sc 3d": {"electrons_per_atom": 2.2, "centre_eV": -1.67, "lower_mark_eV": -5.5, "upper_mark_eV": -0.2}, "Hf 5d": {"electrons_per_atom": 3.7, "centre_eV": -1.94, "lower_mark_eV": -5.9, "upper_mark_eV": -0.2}, "Zn 3d": {"electrons_per_atom": 9.9, "centre_eV": -7.32, "lower_mark_eV": -7.8, "upper_mark_eV": -6.8}}, "states_at_the_fermi_level_per_eV_per_atom": 0.51, "mean_states_per_eV_per_atom_in_ranges_from_the_fermi_level": {"−1.5 to 0 eV": 0.61, "−0.3 to 0 eV": 0.65, "0 to 0.3 eV": 0.54, "0 to 1.5 eV": 0.39}, "shares_at_the_fermi_level_percent": {"Hf 5d": 49, "Sc 3d": 24, "Zn 3d": 2, "the rest": 25}, "states_at_the_fermi_level_per_eV_per_atom_of_its_element": {"Sc 3d": 1.1, "Hf 5d": 1.12, "Zn 3d": 0.018}}, "structure": {"cell": {"a": 7.416, "c": 3.146}, "sites": [["Sc", "1a", 0, 0, 0], ["Hf", "2c", "1/3", "2/3", 0], ["Zn", "6k", 0.3343, 0, 0.5]], "relaxed_in": "r²SCAN", "starting_structure": "a calculated one from the Alexandria database"}, "ground_state": {"method": "r²SCAN", "program": "our DFT code", "energy_above_hull_meV_per_atom": 7, "magnetic_order": "none"}, "notes_on_the_results": {"notes": ["Within 1.5 eV of the Fermi level the density of states, per eV and atom and averaged over about 0.1 eV, is highest (0.72) at −0.25 eV. It stays above half of that from −1.93 to +0.72 eV, which reaches beyond those 1.5 eV. Within 1.5 eV of the Fermi level it is lowest (0.25) at +1.25 eV."]}, "run_times": {"this_property": ["Our DFT code, r²SCAN single point with density of states (9 atoms, 396 k-points, 2,100-point k-mesh for the density of states): 43 s on 4 vCPUs (AMD EPYC)."]}}